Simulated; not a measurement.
{"formula": "KTl2RhBr6", "space_group": "P2_1/c", "property": "Bader charges", "method": {"name": "r²SCAN+rVV10, with Bader's analysis of the density", "program": "our DFT code", "known_error": "In our tests on over 100 crystals, our DFT code's and VASP's mean charges of an element differed by 0.01 e in the median, and by about 0.3 e at most, in perchlorates, where our DFT code's match a calculation with all the electrons."}, "notes": ["A Bader charge is not an oxidation state: in a salt it's usually smaller, and in an alloy it also counts how the atoms share the space.", "Our own script averages the atoms' charges, and gives any maximum of the density on a bond between two like atoms of a non-metal or metalloid to those atoms.", "The values leave out spin–orbit coupling.", "The remaining notes are on the crystal's structure and ground state.", "In our tests on compounds of Rh, Ir, Pd, Pt or Au with oxygen or a halogen, the gap in r²SCAN+rVV10 was typically 30 to 50% narrower than HSE06's, which may itself be too wide."], "values": {"mean_charges_e": {"K": 0.84, "Tl": 0.69, "Rh": 0.76, "Br": -0.49}, "mean_basin_volumes_Å3": {"K": 21.1, "Tl": 31.3, "Rh": 14.6, "Br": 35.0}}, "structure": {"cell": {"a": 7.023, "b": 8.266, "c": 12.402, "beta": 120.86}, "sites": [["K", "2a", 0, 0, 0], ["Tl", "4e", 0.2022, 0.0855, 0.7524], ["Rh", "2d", 0.5, 0, 0.5], ["Br", "4e", 0.1658, 0.1506, 0.4674], ["Br", "4e", 0.2926, 0.7375, 0.4368], ["Br", "4e", 0.395, 0.0507, 0.2781]], "relaxed_in": "r²SCAN+rVV10", "starting_structure": "a calculated one from the Alexandria database"}, "ground_state": {"method": "r²SCAN+rVV10", "program": "our DFT code", "energy_above_hull_meV_per_atom": 39, "magnetic_order": "none"}, "run_times": {"this_property": ["Our DFT code, r²SCAN+rVV10 single point with Bader charges (20 atoms, 72 k-points): 13 s on 16 vCPUs (AMD EPYC)."]}}